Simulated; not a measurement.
{"property": "formation energy and charge levels of a defect in a 2D semiconductor or insulator", "host": "monolayer MoTe₂ (2H)", "formula": "MoTe2", "defect": "a vacancy on a site of Te", "symbol": "v_Te", "series": ["Atoms on a site of Te, in monolayer MoTe₂, with what is put in changing", "Monolayers with a vacancy on the site of an anion, with the host changing"], "method": "Plane-wave PAW DFT in our DFT code, on a free-standing monolayer that repeats only in its plane, with no symmetry and no vibrations. r²SCAN+rVV10 made 100 rough relaxations in a cell of 36 sites at one k-point, from different sites, remade bonds, random moves and net spins, and from the lowest neutral shapes among 120 relaxations in the learned potential PET-MAD and in another. r²SCAN+rVV10 relaxed the lowest few at each charge in the main cell of 108 sites at Γ, and HSE06, which has no dispersion here, relaxed the lowest few of those, and each charge's shape at the next. r²SCAN+rVV10 also tried HSE06's lowest. rev-vdW-DF2 relaxed only r²SCAN+rVV10's lowest, or failing that HSE06's. Each of these three functionals has its own lattice, which is held. Forces were brought under 0.025 eV/Å. The charges from −2 to +2 were tried. The screened hybrid is a single point on HSE06's structure. It is r²SCAN with a share of exact exchange that follows the sheet's calculated screening, from 5% at short range to 100% at long range. Spin–orbit coupling is only in the values that name it, which are single points with any moment along the normal. Each listed charge's lowest state in the main cell was tested by our DFT code's search for lower electronic states. A charged cell is corrected to a lone defect by our own form of the dielectric-slab correction (after Komsa and others, Phys. Rev. X 4, 031044), with r²SCAN+rVV10's static polarisabilities and the far atoms' potentials.", "lab_check_and_known_error": "This kind missed its lab check for levels, sites and ionisation energies, and passed it for the type of doping. The levels were measured by tunnelling in Mo and W dichalcogenides on substrates, while these sheets are free, and are themselves uncertain by 0.1 to 0.35 eV. With spin–orbit shifts added, HSE06's one-electron levels missed 21 measured depths by 0.30 eV on average (14% of the gap, against a mark of 10%), mostly by being shallower, and ordered 87% of clearly different pairs rightly. Its charge transition levels missed 12 by 0.29 eV (15%), the screened hybrid's by 0.27 (14%), and both ordered only 55% rightly. HSE06 had the measured type of doping in 24 of 26 cases, and the site, shape or spin in 10 of 14, some of them measured on thicker crystals, and two hosts' ionisation energies missed by 3% on average. Before doubtful measurements were set aside those were 25 of 29, 10 of 15 and, for three hosts, 6%. No formation energy was checked against a measurement. In r²SCAN+rVV10, and mostly in Mo and W dichalcogenides, a cell about twice as large moved formation energies and levels by 0.02 eV on average (under 1% of the mean energy or gap), though a shallow carrier's can move by 0.2. In that functional VASP repeated 49 formation energies to 0.02 eV on average (0.7% of their mean size), and 99 levels to under 0.01 eV (0.3% of the gap). In 59 cases from across this kind, a search with three times the starts found an HSE06 state that was over 0.1 eV lower (4% of a typical gap) at 10 of 195 charges, by up to 0.85 eV, though at none in a Mo or W dichalcogenide.", "definitions": "A defect counts as named while its guests stay near their sites and no other atom leaves its own by most of a bond. Other defects of the same atoms, such as swaps, weren't searched in full. Charge transition levels are thermodynamic, between the lowest shapes and spins found at each charge, and include the weakly screened energy of charging a sheet in vacuum. Of the band gaps, only the screened hybrid's and G₀W₀'s have that energy too, so a level just beyond another method's edge (a negative depth) can be inside a free sheet's gap. The screened hybrid's depths can be a few tenths of an eV too large, as its gap is mostly wider than G₀W₀'s and lacks spin–orbit coupling. A substrate or a dielectric would narrow the gap, and make donors and acceptors shallower. A carrier spreads over the cell if its mean weight on the outer half of the atoms is over 60% of that on all. A charge that is only such a carrier isn't counted, and a method that doesn't hold a charge has no value for its levels. A defect that is positive at mid-gap acts as a donor, and one that is negative as an acceptor, while a neutral one may still be a deep trap. There two charges are given where a level lies within 0.1 eV, and a neutral defect's spread carrier counts as given up. The screening length is 2π times the in-plane polarisability. One-electron levels are Kohn–Sham eigenvalues above that method's valence band, aligned by the far atoms with no charge correction. They're among the ten bands on either side of the last filled one, less those that spread over the cell. Without spin or spin–orbit coupling each holds two electrons. HSE06's solid reservoirs have r²SCAN+rVV10's cells, which are scaled to its own minimum unless they hold layers, chains or molecules. In a limit that is rich in one of the host's elements, the monolayer sets the other's, and no further compound is considered. A method in which the monolayer is unstable against its elements has no such limits. Heights count from the bent sheet, and nearest atoms are in Å from the defect's middle, with z along the normal. Moments are Hirshfeld's. A small v is a vacancy.", "notes": ["v_Te(+1) is counted, in r²SCAN+rVV10 and the runs that start from it, with a net spin of 3 μB and another shape. There: One Te lies in the sheet's middle plane, with 3 Mo at 2.62 (×2) and 2.99 Å. One Mo lies in the sheet's middle plane, in a hollow, with 2 Mo at 2.67 Å and 7 Te at 2.72 (×4), 2.94 (×2) and 2.99 Å. A site of Te is empty, and around it Mo–Mo is 4.15 Å, against 3.54 Å in the perfect sheet. A site of Te is empty, and around it Mo–Mo is 4.15 Å, against 3.54 Å in the perfect sheet. A site of Mo is empty, and around it Te–Te is 3.64 (×2) and 3.94 (×2) Å, against 3.54 and 3.59 Å in the perfect sheet.", "v_Te(-1) has opposed moments in HSE06, which favours them, so it may be a broken-symmetry stand-in for the true spin state. Its largest moment is 1.0 μB there, and 0.8 in r²SCAN+rVV10.", "In HSE06 the level to the charge +2 lies well inside the valence band, and isn't listed."], "host_values": {"lattice_constants_Å": {"HSE06": [3.512], "r²SCAN+rVV10": [3.54], "rev-vdW-DF2": [3.538]}, "bonds_in_HSE06_Å": {"Mo–Te": [2.7]}, "band_gap_eV": {"HSE06": 1.57, "screened hybrid": 1.9, "r²SCAN+rVV10": 1.17, "rev-vdW-DF2": 1.11, "r²SCAN+rVV10 with spin–orbit coupling": 1.04, "G₀W₀ from r²SCAN, on HSE06's structure": 1.67}, "valence_band_from_the_vacuum_eV": {"HSE06": -5.22, "screened hybrid": -5.4, "r²SCAN+rVV10": -5.08, "rev-vdW-DF2": -5.08, "r²SCAN+rVV10 with spin–orbit coupling": -4.95}, "static_screening_length_in_r²SCAN+rVV10_Å": 67.6, "carriers_trapped_by_the_perfect_sheet": {"about": "In the same cells and methods, the sheet with no defect was searched for a pair of holes or of electrons that traps itself, from joined atoms and broken bonds, and in HSE06 for a single carrier, from a few distortions. A positive depth means that they are lower trapped than in the band, and a negative one that the state is metastable. No barrier to trapping was calculated, and none of this was checked against a measurement.", "states": [{"carriers": "an electron", "structure_in_HSE06": "No bond is made or broken. The largest moment is 0.78 μB, on Mo.", "transition": "(0/-1)", "below_the_conduction_band_eV": {"HSE06": -0.06, "screened hybrid": 0.02}}, {"carriers": "two electrons", "structure_in_HSE06": "No bond is made or broken. The largest moment is 0.80 μB, on Mo.", "transition": "(0/-2)", "below_the_conduction_band_eV": {"HSE06": -0.33, "screened hybrid": -0.24}}]}, "formation_energy_eV_per_formula_unit": {"HSE06": -1.0, "r²SCAN+rVV10": -0.66, "rev-vdW-DF2": -0.53}}, "formation_energy_when_neutral_eV": {"from solid Te (P3_121)": {"HSE06": 2.63, "r²SCAN+rVV10": 2.59, "rev-vdW-DF2": 2.41}, "Mo-rich": {"HSE06": 2.13, "r²SCAN+rVV10": 2.26, "rev-vdW-DF2": 2.14}, "Te-rich": {"HSE06": 2.63, "r²SCAN+rVV10": 2.59, "rev-vdW-DF2": 2.41}}, "charge_with_the_Fermi_level_at_mid_gap": {"HSE06": "0", "screened hybrid": "0", "r²SCAN+rVV10": "0", "rev-vdW-DF2": "0"}, "charges_stable_within_the_gap": {"HSE06": [0, -1], "screened hybrid": [0, -1]}, "charge_transition_levels": [{"transition": "(+1/0)", "caution": "Some of these results are doubtful; see the notes after them.", "from_the_vacuum_eV": {"HSE06": -5.46, "screened hybrid": -5.46, "r²SCAN+rVV10": -5.63, "rev-vdW-DF2": -5.99, "r²SCAN+rVV10 with spin–orbit coupling": -5.59}, "above_the_valence_band_eV": {"HSE06": -0.24, "screened hybrid": -0.06, "r²SCAN+rVV10": -0.56, "rev-vdW-DF2": -0.91, "r²SCAN+rVV10 with spin–orbit coupling": -0.65}, "below_the_conduction_band_eV": {"HSE06": 1.81, "screened hybrid": 1.97, "r²SCAN+rVV10": 1.73, "rev-vdW-DF2": 2.02, "r²SCAN+rVV10 with spin–orbit coupling": 1.68}, "notes_on_the_results": {"caution": ["At the charge +1, r²SCAN+rVV10 has another shape or spin than HSE06, and rev-vdW-DF2 starts from that. At the charge +1 the carrier is lower when spread over the cell in HSE06 and r²SCAN+rVV10, where a higher state that holds it is counted."]}}, {"transition": "(0/-1)", "from_the_vacuum_eV": {"HSE06": -4.18, "screened hybrid": -4.08, "r²SCAN+rVV10": -4.11, "rev-vdW-DF2": -4.02, "r²SCAN+rVV10 with spin–orbit coupling": -4.09}, "above_the_valence_band_eV": {"HSE06": 1.04, "screened hybrid": 1.32, "r²SCAN+rVV10": 0.96, "rev-vdW-DF2": 1.06, "r²SCAN+rVV10 with spin–orbit coupling": 0.86}, "below_the_conduction_band_eV": {"HSE06": 0.53, "screened hybrid": 0.58, "r²SCAN+rVV10": 0.21, "rev-vdW-DF2": 0.05, "r²SCAN+rVV10 with spin–orbit coupling": 0.18}}, {"transition": "(-1/-2)", "from_the_vacuum_eV": {"HSE06": -3.34, "screened hybrid": -3.31, "r²SCAN+rVV10": -3.35, "rev-vdW-DF2": -3.29, "r²SCAN+rVV10 with spin–orbit coupling": -3.33}, "above_the_valence_band_eV": {"HSE06": 1.87, "screened hybrid": 2.09, "r²SCAN+rVV10": 1.73, "rev-vdW-DF2": 1.79, "r²SCAN+rVV10 with spin–orbit coupling": 1.61}, "below_the_conduction_band_eV": {"HSE06": -0.3, "screened hybrid": -0.19, "r²SCAN+rVV10": -0.56, "rev-vdW-DF2": -0.68, "r²SCAN+rVV10 with spin–orbit coupling": -0.58}, "notes_on_the_results": {"caution": ["In HSE06 and the screened hybrid the perfect sheet's own level for trapped electrons is deeper than this one or within 0.2 eV of it, so in this step the defect holds them little better, if at all."]}}], "agreement_of_the_methods": "HSE06, r²SCAN+rVV10 and rev-vdW-DF2 agree on the sign of the formation energy from the elements, and span 0.22 eV, or 8% of the largest. HSE06, screened hybrid, r²SCAN+rVV10 and rev-vdW-DF2 agree on its charge at mid-gap. From the vacuum, the 4 functionals' (+1/0) levels span 0.53 eV, or 34% of HSE06's gap. From the vacuum, the 4 functionals' (0/-1) levels span 0.16 eV, or 10% of HSE06's gap. From the vacuum, the 4 functionals' (-1/-2) levels span 0.06 eV, or 4% of HSE06's gap.", "states": [{"charge": 1, "method": "HSE06", "net_spin_μB": 1, "structure": "A site of Te is empty, and around it Mo–Mo is 3.47 Å, against 3.51 Å in the perfect sheet.", "largest_moments_μB": ["Mo 0.33", "Mo 0.33", "Mo 0.32", "Mo -0.07", "Mo -0.07", "Mo -0.07"], "one_electron_levels_in_the_gap_eV": {"HSE06": ["0.93 (×2): up, empty, 70% on Mo, 30% on Te", "0.38: down, empty, 74% on Mo, 26% on Te", "1.33 (×2): down, empty, 72% on Mo, 28% on Te"], "r²SCAN+rVV10 with spin–orbit coupling": ["0.30: empty", "0.48: empty", "0.75: empty", "0.84 (×2): empty", "0.87 (×2): empty", "0.93: empty", "0.96: empty", "1.01: empty"]}, "charge_correction_eV": 0.64, "nearest_atoms": ["Mo 0.00 -2.00 -0.12", "Mo -1.73 1.00 -0.12", "Mo 1.74 1.00 -0.12", "Te -3.42 0.01 1.73", "Te -1.72 2.96 1.74", "Te 1.70 -2.97 1.74", "Te 3.42 0.01 1.74", "Te 1.72 2.96 1.74", "Te -1.70 -2.97 1.74", "Te 0.00 0.00 -1.89"], "next_states_found": [{"higher_by_eV": {"HSE06": 0.07}, "net_spin_μB": 3, "structure": "One Te lies in the sheet's middle plane, with 3 Mo at 2.61 (×2) and 2.96 Å. One Mo lies in the sheet's middle plane, in a hollow, with 2 Mo at 2.66 Å and 7 Te at 2.70 (×4), 2.92 (×2) and 2.96 Å. A site of Te is empty, and around it Mo–Mo is 4.12 Å, against 3.51 Å in the perfect sheet. A site of Te is empty, and around it Mo–Mo is 4.12 Å, against 3.51 Å in the perfect sheet. A site of Mo is empty, and around it Te–Te is 3.61 (×2) and 3.94 (×2) Å, against 3.51 and 3.57 Å in the perfect sheet. Its moments are opposed (a broken-symmetry state), so this isn't a true gap between multiplets."}, {"higher_by_eV": {"HSE06": 0.12}, "net_spin_μB": 1, "structure": "One Te lies 1.24 Å sideways from a site of Mo, with 3 Mo at 2.55 (×2) and 2.79 Å. From it, that site's other neighbours are 4 Te at 3.54 Å. One Mo lies in the sheet's middle plane, in a hollow, with 2 Mo at 2.63 Å and 7 Te at 2.71 (×4), 2.79 and 2.89 (×2) Å. A site of Te is empty, and around it Mo–Mo is 2.92 Å, against 3.51 Å in the perfect sheet. A site of Te is empty, and around it Mo–Mo is 2.92 Å, against 3.51 Å in the perfect sheet. Of the host's atoms, these have drawn together: Mo–Mo from 3.51 to 2.92 Å, Mo–Mo from 3.51 to 3.10 Å and Mo–Mo from 3.51 to 3.14 Å."}]}, {"charge": 0, "method": "HSE06", "net_spin_μB": 0, "structure": "A site of Te is empty, and around it Mo–Mo is 3.22 Å, against 3.51 Å in the perfect sheet.", "one_electron_levels_in_the_gap_eV": {"HSE06": ["1.35 (×2): empty, 72% on Mo, 28% on Te"], "r²SCAN+rVV10 with spin–orbit coupling": ["0.84 (×4): empty"]}, "nearest_atoms": ["Mo 0.00 -1.86 -0.15", "Mo 1.61 0.93 -0.15", "Mo -1.61 0.93 -0.15", "Te 1.68 -2.92 1.70", "Te -1.68 -2.92 1.70", "Te -1.69 2.91 1.70", "Te 3.36 0.01 1.70", "Te 1.69 2.91 1.70", "Te -3.36 0.01 1.70", "Te 0.00 0.00 -2.06"], "next_states_found": [{"higher_by_eV": {"HSE06": 0.57}, "net_spin_μB": 2, "structure": "One Te lies in the sheet's middle plane, with 3 Mo at 2.59, 2.62 and 2.93 Å. One Mo lies in the sheet's middle plane, in a hollow, with 2 Mo at 2.66 Å and 7 Te at 2.70 (×4) and 2.92 (×3) Å. A site of Te is empty, and around it Mo–Mo is 4.07 Å, against 3.51 Å in the perfect sheet. A site of Te is empty, and around it Mo–Mo is 4.07 Å, against 3.51 Å in the perfect sheet. A site of Mo is empty, and around it Te–Te is 3.58, 3.62 and 3.92 (×2) Å, against 3.51 and 3.57 Å in the perfect sheet. Its moments are opposed (a broken-symmetry state), so this isn't a true gap between multiplets."}]}, {"charge": -1, "method": "HSE06", "net_spin_μB": 1, "structure": "A site of Te is empty, and around it Mo–Mo is 3.36 (×2) and 3.51 Å, against 3.51 Å in the perfect sheet.", "largest_moments_μB": ["Mo 0.98", "Mo 0.98", "Mo -0.79", "Mo -0.26", "Mo -0.06", "Mo -0.06"], "one_electron_levels_in_the_gap_eV": {"HSE06": ["0.31: up, filled, 68% on Mo, 32% on Te", "1.51: down, empty, 78% on Mo, 22% on Te"], "r²SCAN+rVV10 with spin–orbit coupling": ["0.40: filled"]}, "charge_correction_eV": 0.65, "nearest_atoms": ["Mo 0.00 -1.92 -0.15", "Mo -1.75 0.95 -0.18", "Mo 1.75 0.95 -0.18", "Te 1.69 -2.93 1.70", "Te -1.69 -2.93 1.70", "Te -1.71 2.92 1.68", "Te 1.71 2.92 1.68", "Te 3.41 -0.01 1.72", "Te -3.41 -0.01 1.72", "Te 0.00 0.02 -1.99"], "next_states_found": [{"higher_by_eV": {"HSE06": 0.19}, "net_spin_μB": 3, "structure": "A site of Te is empty, and around it Mo–Mo is 3.71 Å, against 3.51 Å in the perfect sheet."}]}, {"charge": -2, "method": "HSE06", "net_spin_μB": 2, "structure": "A site of Te is empty, and around it Mo–Mo is 3.41 Å, against 3.51 Å in the perfect sheet.", "largest_moments_μB": ["Mo 0.90", "Mo 0.89", "Mo 0.89", "Mo -0.27", "Mo -0.27", "Mo -0.27"], "one_electron_levels_in_the_gap_eV": {"HSE06": ["0.54 (×2): up, filled, 72% on Mo, 28% on Te", "0.14 (×2): down, filled, 76% on Mo, 24% on Te", "0.48: down, filled, 76% on Mo, 24% on Te"], "r²SCAN+rVV10 with spin–orbit coupling": ["0.30: filled", "0.59: filled", "0.63: filled"]}, "charge_correction_eV": 2.62, "nearest_atoms": ["Mo -1.71 0.99 -0.19", "Mo 1.71 0.99 -0.19", "Mo 0.00 -1.97 -0.19", "Te 3.38 0.00 1.69", "Te 1.69 2.93 1.69", "Te -3.38 0.00 1.69", "Te -1.69 2.93 1.69", "Te 1.69 -2.93 1.69", "Te -1.69 -2.93 1.69", "Te 0.00 0.00 -2.01"], "next_states_found": [{"higher_by_eV": {"HSE06": 0.16}, "net_spin_μB": 0, "structure": "A site of Te is empty, and around it Mo–Mo is 3.34 and 3.52 (×2) Å, against 3.51 Å in the perfect sheet. Its moments are opposed (a broken-symmetry state), so this isn't a true gap between multiplets."}, {"higher_by_eV": {"HSE06": 0.37}, "net_spin_μB": 0, "structure": "A site of Te is empty, and around it Mo–Mo is 2.92 and 3.42 (×2) Å, against 3.51 Å in the perfect sheet. Of the host's atoms, these have drawn together: Mo–Mo from 3.51 to 2.92 Å."}]}], "lowest_neutral_shapes_of_the_search": [{"method": "r²SCAN+rVV10, roughly, in the small cell", "above_the_lowest_eV": 0.0, "net_spin_μB": 0, "structure": "A site of Te is empty, and around it Mo–Mo is 3.27 Å, against 3.54 Å in the perfect sheet."}, {"method": "r²SCAN+rVV10, roughly, in the small cell", "above_the_lowest_eV": 0.74, "net_spin_μB": 4, "structure": "A site of Te is empty, and around it Mo–Mo is 3.81 (×2) and 3.94 Å, against 3.54 Å in the perfect sheet."}, {"method": "r²SCAN+rVV10, roughly, in the small cell", "above_the_lowest_eV": 0.93, "net_spin_μB": 0, "structure": "One Te lies 1.78 Å inwards and 0.08 Å sideways from a site of Te, with 3 Mo at 2.57 Å. A site of Te is empty, and around it Mo–Mo is 4.42 (×2) and 4.53 Å, against 3.54 Å in the perfect sheet. Those two sites are 3.58 Å apart, one above the other. Of the host's atoms, these have drawn together: Mo–Mo from 3.54 to 3.10 Å, Mo–Mo from 3.54 to 3.11 Å and Mo–Mo from 3.54 to 3.12 Å (×2)."}, {"method": "r²SCAN+rVV10, roughly, in the small cell", "above_the_lowest_eV": 1.08, "net_spin_μB": 0, "structure": "One Te lies 1.29 Å sideways from a site of Mo, with 3 Mo at 2.56 (×2) and 2.81 Å. From it, that site's other neighbours are 4 Te at 3.63 Å. One Mo lies in the sheet's middle plane, in a hollow, with 2 Mo at 2.71 Å and 7 Te at 2.74 (×4), 2.81 and 2.92 (×2) Å. A site of Te is empty, and around it Mo–Mo is 2.81 Å, against 3.54 Å in the perfect sheet. A site of Te is empty, and around it Mo–Mo is 2.81 Å, against 3.54 Å in the perfect sheet. Of the host's atoms, these have drawn together: Mo–Mo from 3.54 to 2.81 Å and Mo–Mo from 3.54 to 3.17 Å (×2)."}], "run_times": ["r²SCAN+rVV10 single point in our DFT code (36 atoms): 14 s on 4 vCPUs (AMD EPYC).", "r²SCAN+rVV10 rough relaxations of the search, up to eight in turn, in our DFT code, 24 runs (35 atoms): 19 to 762 s each on 4 vCPUs (AMD EPYC, Intel Xeon).", "relaxations with a learned potential, and not DFT (35 atoms): 5 s on one shared H100.", "relaxations with the learned potential PET-MAD, and not DFT (35 atoms): 58 s on 16 vCPUs (AMD EPYC).", "r²SCAN+rVV10 single point in our DFT code, 7 runs (107 to 108 atoms): 43 to 106 s each on 16 vCPUs (AMD EPYC).", "r²SCAN+rVV10 relaxation in our DFT code, 18 runs (107 atoms): 62 to 460 s each on 16 vCPUs (AMD EPYC, Intel Xeon).", "HSE06 single point in our DFT code (108 atoms): 14 s on one H100.", "HSE06 relaxation in our DFT code, 7 runs (107 atoms): 120 to 2,657 s each on 16 vCPUs (AMD EPYC, Intel Xeon).", "HSE06 relaxation in our DFT code, 12 runs (107 atoms): 13 to 49 s each on one H200.", "HSE06 relaxation in our DFT code, 2 runs (107 atoms): 26 to 27 s each on one H100.", "HSE06 search for a lower electronic state in our DFT code, 2 runs (107 atoms): 1,879 to 2,137 s each on 32 vCPUs (Intel Xeon).", "r²SCAN+rVV10 search for a lower electronic state in our DFT code, 6 runs (107 atoms): 261 to 840 s each on 16 vCPUs (AMD EPYC, Intel Xeon).", "screened hybrid single point in our DFT code (108 atoms): 31 s on one H200.", "screened hybrid single point with a search for a lower electronic state in our DFT code (107 atoms): 1,724 s on 32 vCPUs (AMD EPYC).", "rev-vdW-DF2 single point in our DFT code (108 atoms): 26 s on 16 vCPUs (AMD EPYC).", "rev-vdW-DF2 relaxation with a search for a lower electronic state in our DFT code, 5 runs (107 atoms): 44 to 229 s each on 16 vCPUs (AMD EPYC, Intel Xeon).", "r²SCAN+rVV10 spin–orbit single point in our DFT code (108 atoms): 15 s on one H200.", "r²SCAN+rVV10 spin–orbit single point with a search for a lower electronic state in our DFT code (107 atoms): 331 s on 32 vCPUs (AMD EPYC).", "HSE06 search for a lower electronic state in our DFT code, 4 runs (107 atoms): 50 to 65 s each on one H200.", "screened hybrid single point with a search for a lower electronic state in our DFT code, 3 runs (107 atoms): 139 to 229 s each on one H200.", "r²SCAN+rVV10 spin–orbit single point with a search for a lower electronic state in our DFT code, 4 runs (107 atoms): 22 to 58 s each on one H200.", "screened hybrid single point with a search for a lower electronic state in our DFT code (107 atoms): 48 s on one H100."]}